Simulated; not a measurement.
{"formula": "C8H8CuN4NaO2Se4", "space_group": "P2_1/c", "property": "spin–orbit splittings at the band edges", "method": {"name": "r²SCAN with spin–orbit coupling", "program": "dft", "known_error": "In our tests on 11 semiconductors with no atom heavier than tellurium, r²SCAN's split-off energies were typically 5% under the measured ones (in Carrier and Wei, arXiv:cond-mat/0403409), while its gaps are usually too narrow, and its spin splittings have had only one test against measurement (Sakano et al., arXiv:1205.3005)."}, "notes": ["The bands, and so the gap, were made self-consistent with spin–orbit coupling, with no atom moved.", "The crystal has an inversion, which with time reversal keeps every level twofold, so no band's spins are split.", "Coordinates of k are in the reciprocal axes of the conventional cell.", "The remaining notes are on the crystal's structure and ground state.", "r²SCAN+rVV10 puts Cu's and Ag's filled d levels too high, so such a compound's gap is typically 0.6 to 1.1 eV too narrow, and can close."], "structure": {"cell": {"a": 3.902, "b": 15.54, "c": 11.789, "beta": 92.2}, "sites": [["Na", "2a", 0, 0, 0], ["Cu", "2d", 0.5, 0, 0.5], ["C", "4e", -0.0131, 0.1881, 0.8699], ["C", "4e", 0.1021, 0.7431, 0.1998], ["C", "4e", 0.1881, 0.5951, 0.7692], ["C", "4e", 0.2988, 0.6651, 0.8375], ["O", "4e", 0.4204, 0.5857, 0.4107], ["N", "4e", 0.0538, 0.6064, 0.6652], ["N", "4e", 0.2483, 0.7457, 0.8034], ["H", "4e", 0.0628, 0.6775, 0.1716], ["H", "4e", 0.0935, 0.1982, 0.9552], ["H", "4e", 0.3729, 0.6459, 0.3901], ["H", "4e", 0.4669, 0.5605, 0.3371], ["Se", "4e", 0.2178, 0.018, 0.3268], ["Se", "4e", 0.4708, 0.1467, 0.522]], "relaxed_in": "r²SCAN+rVV10", "starting_structure": "a measured one from the Crystallography Open Database"}, "values": {"r²SCAN_gap_without_the_coupling_eV": 0.63, "r²SCAN_gap_with_the_coupling_eV": 0.65, "valence_top_at": "Γ", "conduction_bottom_at": "zone-boundary point k = (0.5, 0, 0)", "valence_spin_splitting_meV": 0, "valence_spin_splitting_coefficient_α_eV_Å": 0, "conduction_spin_splitting_meV": 0, "conduction_spin_splitting_coefficient_α_eV_Å": 0}, "ground_state": {"method": "r²SCAN+rVV10", "program": "dft", "energy_above_hull_meV_per_atom": 222, "magnetic_order": "none"}, "notes_on_the_results": {"notes": ["Without the coupling, neither edge is a threefold level that lies clear of the other bands, so no split-off energy is given."]}, "run_times": {"this_property": ["r²SCAN single point, 2 runs (56 atoms): 11 s (12 k-points) and 26 s (60 k-points) on 16 vCPUs (AMD EPYC).", "r²SCAN single point with band energies, 2 runs (56 atoms, 40 k-points): 27 s (bands at 20 k-points) and 49 s (bands at 89 k-points) on 16 vCPUs (AMD EPYC).", "r²SCAN+SOC single point with band energies (56 atoms, 24 k-points, with a search for the band edges over many further k-points): 71 s on 16 vCPUs (AMD EPYC).", "Together these used 49 vCPU-minutes."]}}